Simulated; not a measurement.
{"formula": "Rb2AgZnF6", "space_group": "I4/mmm", "property": "magnetic ground state among collinear orders", "method": {"name": "r²SCAN", "program": "dft", "known_error": "On insulators without a U in our tests, it told rightly whether a magnet has a net moment or is an antiferromagnet in 124 of 135, missed measured ordered moments by 0.4 μB on average, and gave an order to 9 of 22 that really have none. Its competing phases and elements may have used any of our builds. Put on one zero, their energies agreed within 0.13 meV per atom in nine of ten, but about one magnetic run in fifty ended in another state."}, "notes": ["The moments are spins alone, and a site's is that within a sphere whose radius is about 0.4 of its atom's shortest bond.", "A label such as F2 counts that element's sites, in the structure's order."], "caution": "Some of these results are doubtful; see the notes after them.", "values": {"magnetic_order": "antiferromagnetic", "kind_of_order_is_decided_in_this_method": true, "net_moment_μB_per_formula_unit": 0.0, "site_moments_μB": {"Ag": [0.53, -0.53], "F2": [0.09, -0.09]}, "list_of_orders": [{"order": "the ground state's order (spins opposed in half of the Ag–Ag pairs at 5.91 Å and half at 6.08 Å)", "energy_meV_per_magnetic_atom": -5.3}, {"order": "spins opposed in all of the Ag–Ag pairs at 5.91 Å and half at 6.08 Å", "energy_meV_per_magnetic_atom": -3.3}, {"order": "parallel spins", "energy_meV_per_magnetic_atom": 0}, {"order": "spins opposed in none of the Ag–Ag pairs at 5.91 Å and all at 6.08 Å", "energy_meV_per_magnetic_atom": 5.7}]}, "structure": {"cell": {"a": 5.911, "c": 8.837}, "sites": [["Rb", "4d", 0, 0.5, 0.25], ["Ag", "2a", 0, 0, 0], ["Zn", "2b", 0, 0, 0.5], ["F", "4e", 0, 0, 0.2806], ["F", "8h", 0.2536, 0.2536, 0]], "relaxed_in": "r²SCAN", "starting_structure": "a calculated one from the Alexandria database"}, "ground_state": {"method": "r²SCAN", "program": "dft", "energy_above_hull_meV_per_atom": 11}, "notes_on_the_results": {"notes": ["By their coarse meshes of k-points, the list's energies can be several meV off.", "Spins are opposed in half of the Ag–Ag pairs at 5.91 Å and in half at 6.08 Å. The spins form alternating (101) layers, 4.9 Å apart.", "This is the lowest state found from five collinear starts. The list's distances and energies, per Ag, are from rougher runs with fewer k-points, on the structure relaxed from parallel spins. With the full k-points, and relaxed only where that promised a gain, this state lies 5.3 meV per Ag below parallel spins. Relaxing this order promised next to no gain, so its structure is the one to which the parallel start relaxed. The list leaves out the state without moments, which lies at +178.", "Without a U, the gap in r²SCAN of a compound with moments on an open d shell can be several times too narrow."]}}